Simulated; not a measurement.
{"material": "amorphous La₀.₇Al₀.₃O₁.₅ on InSb", "family": "amorphous insulators on silicon, germanium and other cubic channels", "design": {"channel": "InSb", "host": "La", "guest": "Al", "share": 0.3, "nitrogen": 0}, "what": "one periodic stack of amorphous La₀.₇Al₀.₃O₁.₅ and InSb(001), with two interfaces", "formula": "Al21In48La49O117Sb40", "method": "A stack is periodic, with two abrupt interfaces on InSb(001), and has no native oxide, interlayer, hydrogen or fixed charge. Both of the channel's faces end in In. The insulator has just enough extra anions to take the electrons of the faces' cut bonds. The insulator was melted and quenched between the faces by the learned potential PET-MAD, with every mass set to 25 u, under restraints that keep the channel whole, its back bonds free of anions, the anions apart and the film unpolarised. Then r²SCAN relaxed it for up to about eight steps at one k-point, with the channel's inner planes held, and lined up the two sides by the potentials at their atoms. The insulator's edges are medians over 6 cells of the glass alone, which PET-MAD quenched and r²SCAN relaxed. They are from PBE0 with 1/ε∞ of exact exchange, in one snapshot of PET-MAD's zero-point and 300 K vibrations. The channel's edges are HSE06's at r²SCAN's lattice, with the valence edge raised as spin–orbit coupling raises r²SCAN's. The code is our DFT code, but for the channel's lattice and spin–orbit shift and the glass's ε∞, which are VASP's.", "check_against_measurements": {"summary": "This method failed its check, against internal photoemission from one group on 12 channels and photoemission from seven groups on silicon. Between channels, a change in the insulator's conduction edge over the channel's valence edge was 0.68 eV off (root mean square), where 0.5 was allowed and predicting no change gives 0.70. A change of insulator was 0.69 eV off for electrons, against 0.64, and 0.87 for holes, against 0.92. Without silica, both were about twice as far off as predicting no change. Against internal photoemission, the conduction edges of insulators other than silica lay 0.5 eV too low on silicon, on average, and 0.5 eV too high on germanium. Barriers for holes were 0.7 eV too high on average, and Al₂O₃'s and HfO₂'s on silicon 0.9 to 2.3 eV too high. Nine of the alloy channels weren't compared, SiGe among them. The channel's gap, which the barrier for electrons subtracts, is unchecked, as are the density, the permittivity and the bonds.", "properties": {}}, "caveats": ["The potential feels no long-range field, and it sets where the ions near the interface end up, and so the interface's dipole. Melting eight pairs again in r²SCAN moved their mean barriers by up to 0.7 eV, and the standard errors leave that out.", "A stack has a gap if r²SCAN gives it over 0.3 eV at its one k-point. The others are averaged in, and the mean is unsound if they are the majority.", "By our own rule, a cell is partly crystallised if its cations' strongest Bragg peak is over half a perfect crystal's. Glassy ones have 0.15 to 0.4 of it, and some lie between.", "The hybrid's gaps of these glasses can miss those of real films by about 2 eV either way. Silica's is 9.9 eV against a measured 8.9 (Afanas'ev and Stesmans, 2000)."], "caution": "Some of these results are doubtful; see the notes after them.", "this_stack": {"electron_barrier_ev": 3.016, "hole_barrier_ev": 2.474, "r2scan_gap_at_one_k_point_ev": 1.106}, "mean_of_all_stacks": {"electron_barrier_ev": 3.241, "hole_barrier_ev": 2.249, "percent_with_a_gap": 100.0}, "partly_crystallised": false, "strongest_bragg_peak_of_the_cations": 0.253, "mean_atom_of_the_channel_faces": {"bonds_to_insulator_anions": 2.438, "bonds_to_insulator_cations": 0.188, "bonds_along_the_face": 0.0, "share_with_under_four_bonds": 0.0}, "largest_force_left_ev_angstrom": 0.043, "quench_ps": 13.8, "structure_from_learned_potential": {"lattice_angstrom": [[13.113, 0.0, 0.0], [0.0, 13.113, 0.0], [0.0, 0.0, 34.508]], "sites_fractional": [["In", 0.9559, 0.9826, 0.4876], ["In", 0.2974, 0.2856, 0.4753], ["In", 0.0395, 0.5143, 0.4736], ["In", 0.231, 0.7409, 0.4708], ["In", 0.4679, 0.9538, 0.478], ["In", 0.7766, 0.269, 0.4726], ["In", 0.4995, 0.4738, 0.4733], ["In", 0.7796, 0.7562, 0.4657], ["Sb", 0.1381, 0.3684, 0.4268], ["Sb", 0.3838, 0.1219, 0.4284], ["Sb", 0.1097, 0.8855, 0.432], ["Sb", 0.3854, 0.6251, 0.4313], ["Sb", 0.6293, 0.3648, 0.4248], ["Sb", 0.8786, 0.1187, 0.4303], ["Sb", 0.625, 0.8732, 0.4299], ["Sb", 0.8892, 0.6098, 0.4253], ["In", 0.0015, 0.2477, 0.38], ["In", 0.2456, 0.9988, 0.3822], ["In", 0.0052, 0.7549, 0.3806], ["In", 0.2577, 0.5062, 0.3808], ["In", 0.4963, 0.2458, 0.3779], ["In", 0.7483, 0.0016, 0.3805], ["In", 0.5011, 0.749, 0.3802], ["In", 0.7487, 0.4975, 0.379], ["Sb", 0.125, 0.125, 0.3325], ["Sb", 0.375, 0.375, 0.3325], ["Sb", 0.125, 0.625, 0.3325], ["Sb", 0.375, 0.875, 0.3325], ["Sb", 0.625, 0.125, 0.3325], ["Sb", 0.875, 0.375, 0.3325], ["Sb", 0.625, 0.625, 0.3325], ["Sb", 0.875, 0.875, 0.3325], ["In", 0.0, 0.0, 0.285], ["In", 0.25, 0.25, 0.285], ["In", 0.0, 0.5, 0.285], ["In", 0.25, 0.75, 0.285], ["In", 0.5, 0.0, 0.285], ["In", 0.75, 0.25, 0.285], ["In", 0.5, 0.5, 0.285], ["In", 0.75, 0.75, 0.285], ["Sb", 0.125, 0.375, 0.2375], ["Sb", 0.375, 0.125, 0.2375], ["Sb", 0.125, 0.875, 0.2375], ["Sb", 0.375, 0.625, 0.2375], ["Sb", 0.625, 0.375, 0.2375], ["Sb", 0.875, 0.125, 0.2375], ["Sb", 0.625, 0.875, 0.2375], ["Sb", 0.875, 0.625, 0.2375], ["In", 0.0, 0.25, 0.19], ["In", 0.25, 0.0, 0.19], ["In", 0.0, 0.75, 0.19], ["In", 0.25, 0.5, 0.19], ["In", 0.5, 0.25, 0.19], ["In", 0.75, 0.0, 0.19], ["In", 0.5, 0.75, 0.19], ["In", 0.75, 0.5, 0.19], ["Sb", 0.125, 0.125, 0.1425], ["Sb", 0.375, 0.375, 0.1425], ["Sb", 0.125, 0.625, 0.1425], ["Sb", 0.375, 0.875, 0.1425], ["Sb", 0.625, 0.125, 0.1425], ["Sb", 0.875, 0.375, 0.1425], ["Sb", 0.625, 0.625, 0.1425], ["Sb", 0.875, 0.875, 0.1425], ["In", 0.0018, 0.9977, 0.097], ["In", 0.2593, 0.2432, 0.0959], ["In", 0.0034, 0.4973, 0.0955], ["In", 0.2676, 0.7368, 0.094], ["In", 0.5018, 0.9945, 0.0972], ["In", 0.7532, 0.2498, 0.0948], ["In", 0.5054, 0.4948, 0.0934], ["In", 0.7577, 0.7428, 0.0938], ["Sb", 0.1459, 0.3825, 0.0474], ["Sb", 0.3867, 0.1198, 0.0485], ["Sb", 0.1425, 0.8808, 0.0548], ["Sb", 0.3929, 0.6171, 0.0392], ["Sb", 0.651, 0.3905, 0.0462], ["Sb", 0.883, 0.1225, 0.0481], ["Sb", 0.6221, 0.8659, 0.0489], ["Sb", 0.8786, 0.6096, 0.0432], ["In", 0.9979, 0.27, 0.0073], ["In", 0.2655, 0.9792, 0.9991], ["In", 0.0445, 0.7257, 0.0151], ["In", 0.233, 0.5238, 0.9886], ["In", 0.5504, 0.2313, 0.0098], ["In", 0.7263, 0.0186, 0.0082], ["In", 0.56, 0.7163, 0.9932], ["In", 0.7859, 0.4772, 0.982], ["O", 0.598, 0.9596, 0.909], ["O", 0.0628, 0.4535, 0.5313], ["O", 0.8333, 0.0544, 0.7257], ["La", 0.779, 0.4982, 0.5267], ["O", 0.861, 0.3092, 0.8291], ["O", 0.1932, 0.592, 0.8505], ["O", 0.5734, 0.7582, 0.6096], ["La", 0.3132, 0.7613, 0.9457], ["Al", 0.3517, 0.8356, 0.534], ["O", 0.2724, 0.1024, 0.9567], ["La", 0.3411, 0.1441, 0.7335], ["O", 0.6189, 0.2696, 0.5968], ["O", 0.1108, 0.329, 0.879], ["La", 0.7802, 0.2399, 0.9336], ["La", 0.4292, 0.6877, 0.6452], ["O", 0.647, 0.1828, 0.702], ["O", 0.4851, 0.8402, 0.5342], ["O", 0.6692, 0.6687, 0.6927], ["O", 0.3921, 0.9038, 0.9756], ["O", 0.9003, 0.8325, 0.4921], ["O", 0.0595, 0.0806, 0.5194], ["O", 0.2952, 0.3591, 0.7493], ["O", 0.853, 0.7637, 0.7135], ["La", 0.852, 0.1664, 0.7793], ["O", 0.1324, 0.2366, 0.7309], ["O", 0.4628, 0.0186, 0.7429], ["O", 0.1069, 0.4472, 0.9496], ["O", 0.478, 0.3219, 0.7], ["La", 0.4566, 0.8303, 0.7667], ["Al", 0.7384, 0.3577, 0.843], ["La", 0.9721, 0.8014, 0.6594], ["O", 0.4187, 0.0654, 0.5164], ["O", 0.7894, 0.6423, 0.7718], ["La", 0.2675, 0.5352, 0.5406], ["O", 0.4089, 0.8694, 0.6406], ["La", 0.9724, 0.739, 0.7664], ["Al", 0.7295, 0.9571, 0.9175], ["O", 0.8446, 0.9273, 0.6665], ["O", 0.7293, 0.4582, 0.6858], ["La", 0.6328, 0.0378, 0.7415], ["Al", 0.9834, 0.2748, 0.8541], ["La", 0.3661, 0.0682, 0.8354], ["La", 0.212, 0.7869, 0.7043], ["La", 0.8429, 0.4758, 0.777], ["O", 0.3231, 0.3469, 0.9082], ["Al", 0.6244, 0.5402, 0.6938], ["Al", 0.8866, 0.4776, 0.89], ["O", 0.0088, 0.2488, 0.5837], ["O", 0.3209, 0.8877, 0.4882], ["O", 0.0237, 0.0998, 0.7721], ["La", 0.2316, 0.7793, 0.8402], ["O", 0.8728, 0.303, 0.6559], ["La", 0.1716, 0.7791, 0.5918], ["Al", 0.0767, 0.8466, 0.9329], ["O", 0.6293, 0.007, 0.652], ["O", 0.6558, 0.1403, 0.977], ["La", 0.0928, 0.6019, 0.9148], ["La", 0.3707, 0.5547, 0.7453], ["Al", 0.364, 0.3447, 0.7931], ["O", 0.8625, 0.5596, 0.9299], ["O", 0.2546, 0.1646, 0.8737], ["O", 0.9899, 0.9051, 0.7265], ["O", 0.2271, 0.1288, 0.79], ["O", 0.9033, 0.5873, 0.5624], ["O", 0.5398, 0.5095, 0.6549], ["O", 0.7881, 0.0179, 0.816], ["O", 0.9243, 0.4766, 0.7068], ["La", 0.5979, 0.3129, 0.7503], ["La", 0.8182, 0.5523, 0.6287], ["O", 0.9918, 0.4564, 0.6146], ["O", 0.2207, 0.9925, 0.716], ["O", 0.888, 0.368, 0.494], ["La", 0.3543, 0.5392, 0.8727], ["O", 0.1464, 0.4749, 0.7205], ["O", 0.6313, 0.0491, 0.5451], ["O", 0.7373, 0.6879, 0.5188], ["O", 0.3815, 0.9524, 0.8876], ["O", 0.5907, 0.5083, 0.5207], ["O", 0.6953, 0.6414, 0.9717], ["O", 0.4548, 0.2439, 0.9607], ["O", 0.2816, 0.5714, 0.9324], ["O", 0.1469, 0.7655, 0.9015], ["O", 0.7841, 0.8553, 0.8896], ["Al", 0.9324, 0.3333, 0.611], ["La", 0.5204, 0.1902, 0.6508], ["O", 0.3881, 0.3932, 0.5055], ["O", 0.4256, 0.3453, 0.6249], ["O", 0.1629, 0.6639, 0.9831], ["La", 0.5796, 0.5815, 0.8038], ["O", 0.2223, 0.2365, 0.526], ["O", 0.4354, 0.2325, 0.788], ["O", 0.4519, 0.1065, 0.5958], ["O", 0.1522, 0.7769, 0.7719], ["La", 0.2412, 0.0551, 0.5289], ["O", 0.8219, 0.3628, 0.582], ["O", 0.87, 0.9948, 0.5406], ["Al", 0.7263, 0.7262, 0.7358], ["Al", 0.0334, 0.5424, 0.7212], ["O", 0.9951, 0.7571, 0.9562], ["O", 0.7715, 0.4756, 0.8648], ["O", 0.636, 0.692, 0.8563], ["O", 0.7916, 0.1366, 0.5893], ["O", 0.2733, 0.3658, 0.8308], ["La", 0.5741, 0.6842, 0.5488], ["O", 0.2384, 0.4317, 0.5917], ["Al", 0.4393, 0.4184, 0.6681], ["O", 0.9992, 0.9439, 0.917], ["O", 0.4898, 0.1491, 0.8792], ["O", 0.5727, 0.9249, 0.8206], ["O", 0.2045, 0.3401, 0.6654], ["La", 0.0557, 0.0679, 0.7022], ["Al", 0.74, 0.2575, 0.5743], ["La", 0.8244, 0.7548, 0.9461], ["O", 0.2917, 0.9102, 0.5697], ["O", 0.1809, 0.9062, 0.9543], ["O", 0.6801, 0.2694, 0.8738], ["O", 0.6832, 0.3994, 0.9414], ["O", 0.4347, 0.5894, 0.5798], ["La", 0.0391, 0.2744, 0.5192], ["O", 0.5092, 0.7198, 0.9368], ["La", 0.1127, 0.4682, 0.8171], ["O", 0.8746, 0.3382, 0.9797], ["O", 0.1424, 0.8796, 0.6521], ["O", 0.5218, 0.4841, 0.8801], ["La", 0.5413, 0.4465, 0.5871], ["O", 0.6675, 0.1718, 0.786], ["Al", 0.1937, 0.3498, 0.7157], ["O", 0.1874, 0.0904, 0.5942], ["O", 0.2497, 0.6907, 0.6438], ["La", 0.2801, 0.2664, 0.9674], ["Al", 0.0208, 0.527, 0.5712], ["La", 0.5099, 0.8213, 0.8774], ["La", 0.6496, 0.5705, 0.9084], ["La", 0.0038, 0.0571, 0.5876], ["O", 0.0597, 0.6605, 0.6979], ["O", 0.7749, 0.0747, 0.9006], ["O", 0.5551, 0.5187, 0.7365], ["O", 0.4197, 0.674, 0.7986], ["Al", 0.8364, 0.3781, 0.6954], ["O", 0.2818, 0.7222, 0.5343], ["O", 0.6163, 0.7361, 0.7696], ["Al", 0.8502, 0.9159, 0.7189], ["La", 0.2897, 0.9942, 0.6396], ["O", 0.3587, 0.7228, 0.8802], ["Al", 0.1144, 0.1991, 0.7799], ["O", 0.724, 0.8766, 0.7374], ["O", 0.434, 0.4581, 0.7985], ["La", 0.5151, 0.3145, 0.9031], ["O", 0.7304, 0.9037, 0.5868], ["O", 0.1629, 0.6034, 0.4885], ["O", 0.9106, 0.8319, 0.8145], ["La", 0.9262, 0.9755, 0.8579], ["La", 0.1459, 0.9603, 0.7832], ["O", 0.8371, 0.7246, 0.6255], ["O", 0.9904, 0.5201, 0.8627], ["La", 0.7303, 0.8252, 0.8179], ["O", 0.9687, 0.0977, 0.6497], ["La", 0.788, 0.1121, 0.6608], ["La", 0.455, 0.0422, 0.9373], ["La", 0.6998, 0.8294, 0.6512], ["O", 0.9886, 0.1474, 0.8683], ["La", 0.1348, 0.067, 0.9071], ["Al", 0.2424, 0.2954, 0.872], ["O", 0.3224, 0.9069, 0.8036], ["La", 0.5274, 0.1816, 0.5402], ["O", 0.9298, 0.3475, 0.9013], ["O", 0.0074, 0.557, 0.7719], ["O", 0.1206, 0.6092, 0.5843], ["O", 0.0513, 0.2924, 0.8076], ["La", 0.5301, 0.9427, 0.5933], ["La", 0.1824, 0.5177, 0.6456], ["Al", 0.0528, 0.3435, 0.9258], ["O", 0.6909, 0.5469, 0.5864], ["O", 0.0074, 0.854, 0.5899], ["O", 0.813, 0.3201, 0.7404], ["O", 0.3489, 0.5131, 0.6788], ["O", 0.3753, 0.7251, 0.7163], ["Al", 0.7534, 0.0226, 0.5629], ["O", 0.343, 0.1491, 0.6658], ["O", 0.7658, 0.9169, 0.9642], ["La", 0.6457, 0.0906, 0.8486], ["O", 0.1289, 0.954, 0.8484], ["La", 0.862, 0.7926, 0.5583], ["La", 0.26, 0.2648, 0.6107], ["O", 0.6985, 0.2638, 0.5253], ["O", 0.0818, 0.2342, 0.9536], ["O", 0.6812, 0.4111, 0.8012]]}, "structure_after_r2scan": {"lattice_angstrom": [[13.113, 0.0, 0.0], [0.0, 13.113, 0.0], [0.0, 0.0, 34.508]], "sites_fractional": [["In", 0.937, 0.9889, 0.4868], ["In", 0.2828, 0.2855, 0.4741], ["In", 0.0244, 0.5145, 0.4717], ["In", 0.2155, 0.7389, 0.4685], ["In", 0.4518, 0.9563, 0.4775], ["In", 0.7622, 0.274, 0.4714], ["In", 0.4863, 0.4745, 0.4731], ["In", 0.768, 0.761, 0.4643], ["Sb", 0.1292, 0.3712, 0.4253], ["Sb", 0.374, 0.124, 0.4278], ["Sb", 0.0986, 0.8863, 0.4309], ["Sb", 0.377, 0.6279, 0.4303], ["Sb", 0.6185, 0.3701, 0.4233], ["Sb", 0.8655, 0.1232, 0.4289], ["Sb", 0.6145, 0.8784, 0.4296], ["Sb", 0.8796, 0.6149, 0.4244], ["In", 0.9979, 0.2441, 0.3805], ["In", 0.2406, 0.9945, 0.3828], ["In", 0.0018, 0.7524, 0.3799], ["In", 0.2547, 0.5043, 0.3806], ["In", 0.493, 0.242, 0.378], ["In", 0.7437, 0.9985, 0.3802], ["In", 0.4995, 0.7477, 0.3802], ["In", 0.7463, 0.4963, 0.3786], ["Sb", 0.125, 0.125, 0.3325], ["Sb", 0.375, 0.375, 0.3325], ["Sb", 0.125, 0.625, 0.3325], ["Sb", 0.375, 0.875, 0.3325], ["Sb", 0.625, 0.125, 0.3325], ["Sb", 0.875, 0.375, 0.3325], ["Sb", 0.625, 0.625, 0.3325], ["Sb", 0.875, 0.875, 0.3325], ["In", 0.0, 0.0, 0.285], ["In", 0.25, 0.25, 0.285], ["In", 0.0, 0.5, 0.285], ["In", 0.25, 0.75, 0.285], ["In", 0.5, 0.0, 0.285], ["In", 0.75, 0.25, 0.285], ["In", 0.5, 0.5, 0.285], ["In", 0.75, 0.75, 0.285], ["Sb", 0.125, 0.375, 0.2375], ["Sb", 0.375, 0.125, 0.2375], ["Sb", 0.125, 0.875, 0.2375], ["Sb", 0.375, 0.625, 0.2375], ["Sb", 0.625, 0.375, 0.2375], ["Sb", 0.875, 0.125, 0.2375], ["Sb", 0.625, 0.875, 0.2375], ["Sb", 0.875, 0.625, 0.2375], ["In", 0.0, 0.25, 0.19], ["In", 0.25, 0.0, 0.19], ["In", 0.0, 0.75, 0.19], ["In", 0.25, 0.5, 0.19], ["In", 0.5, 0.25, 0.19], ["In", 0.75, 0.0, 0.19], ["In", 0.5, 0.75, 0.19], ["In", 0.75, 0.5, 0.19], ["Sb", 0.125, 0.125, 0.1425], ["Sb", 0.375, 0.375, 0.1425], ["Sb", 0.125, 0.625, 0.1425], ["Sb", 0.375, 0.875, 0.1425], ["Sb", 0.625, 0.125, 0.1425], ["Sb", 0.875, 0.375, 0.1425], ["Sb", 0.625, 0.625, 0.1425], ["Sb", 0.875, 0.875, 0.1425], ["In", 0.9958, 0.0041, 0.0972], ["In", 0.2531, 0.25, 0.0954], ["In", 0.997, 0.5034, 0.0955], ["In", 0.2628, 0.741, 0.0934], ["In", 0.4963, 0.9997, 0.0972], ["In", 0.7471, 0.2558, 0.0945], ["In", 0.4996, 0.4995, 0.0928], ["In", 0.751, 0.7486, 0.0937], ["Sb", 0.1349, 0.3884, 0.047], ["Sb", 0.376, 0.1218, 0.0489], ["Sb", 0.1325, 0.8837, 0.0556], ["Sb", 0.3807, 0.6185, 0.0383], ["Sb", 0.6422, 0.3947, 0.0455], ["Sb", 0.8754, 0.1277, 0.0476], ["Sb", 0.6136, 0.8709, 0.0488], ["Sb", 0.8674, 0.6129, 0.0443], ["In", 0.9811, 0.2819, 0.0067], ["In", 0.2466, 0.9888, 0.9993], ["In", 0.0249, 0.7356, 0.0156], ["In", 0.2094, 0.5348, 0.9866], ["In", 0.532, 0.2383, 0.0107], ["In", 0.7134, 0.0289, 0.0091], ["In", 0.5397, 0.7269, 0.9926], ["In", 0.7705, 0.494, 0.9804], ["O", 0.5743, 0.9751, 0.9095], ["O", 0.0429, 0.4594, 0.5295], ["O", 0.8045, 0.0691, 0.7254], ["La", 0.7619, 0.5043, 0.5264], ["O", 0.8365, 0.3231, 0.829], ["O", 0.1654, 0.6071, 0.8508], ["O", 0.5383, 0.7713, 0.6067], ["La", 0.2865, 0.775, 0.9448], ["Al", 0.3305, 0.8381, 0.5304], ["O", 0.2493, 0.1139, 0.9585], ["La", 0.3105, 0.1412, 0.7328], ["O", 0.5976, 0.2736, 0.5945], ["O", 0.0887, 0.3483, 0.8794], ["La", 0.7574, 0.2553, 0.9344], ["La", 0.4031, 0.6969, 0.6448], ["O", 0.6114, 0.1819, 0.7028], ["O", 0.4646, 0.8421, 0.5288], ["O", 0.6418, 0.6823, 0.6909], ["O", 0.3713, 0.9121, 0.9752], ["O", 0.8912, 0.836, 0.4895], ["O", 0.0414, 0.0849, 0.5174], ["O", 0.2568, 0.3779, 0.7516], ["O", 0.8219, 0.7787, 0.7132], ["La", 0.8184, 0.1827, 0.7787], ["O", 0.0989, 0.2503, 0.7311], ["O", 0.4328, 0.0131, 0.7416], ["O", 0.0809, 0.4622, 0.9507], ["O", 0.4492, 0.3369, 0.6999], ["La", 0.4242, 0.8342, 0.7673], ["Al", 0.7145, 0.3717, 0.8433], ["La", 0.9429, 0.8253, 0.6589], ["O", 0.4026, 0.0616, 0.518], ["O", 0.7586, 0.6545, 0.7712], ["La", 0.2528, 0.5387, 0.5404], ["O", 0.3764, 0.8769, 0.642], ["La", 0.9416, 0.7515, 0.7652], ["Al", 0.7058, 0.9728, 0.9181], ["O", 0.802, 0.9402, 0.6677], ["O", 0.7031, 0.4686, 0.6788], ["La", 0.6009, 0.0476, 0.7469], ["Al", 0.9595, 0.2911, 0.8542], ["La", 0.336, 0.0806, 0.8352], ["La", 0.1832, 0.7855, 0.704], ["La", 0.8172, 0.488, 0.7757], ["O", 0.3003, 0.3612, 0.9091], ["Al", 0.6019, 0.552, 0.6908], ["Al", 0.8631, 0.4921, 0.8883], ["O", 0.9847, 0.2556, 0.5828], ["O", 0.3014, 0.892, 0.4849], ["O", 0.9899, 0.1162, 0.7744], ["La", 0.1975, 0.7969, 0.841], ["O", 0.8508, 0.3106, 0.6553], ["La", 0.1502, 0.7842, 0.591], ["Al", 0.0502, 0.8624, 0.9344], ["O", 0.5977, 0.0203, 0.6416], ["O", 0.6395, 0.1493, 0.9789], ["La", 0.0668, 0.6132, 0.9129], ["La", 0.3552, 0.553, 0.7438], ["Al", 0.3354, 0.3482, 0.7919], ["O", 0.8468, 0.5744, 0.9287], ["O", 0.2283, 0.182, 0.8744], ["O", 0.9583, 0.921, 0.7259], ["O", 0.1942, 0.1401, 0.79], ["O", 0.8859, 0.5969, 0.5604], ["O", 0.5118, 0.5229, 0.6536], ["O", 0.7606, 0.0344, 0.8163], ["O", 0.8915, 0.4937, 0.7032], ["La", 0.5632, 0.3283, 0.7519], ["La", 0.8035, 0.5653, 0.6285], ["O", 0.9698, 0.4634, 0.6125], ["O", 0.1844, 0.0105, 0.715], ["O", 0.8728, 0.3732, 0.4925], ["La", 0.3314, 0.5604, 0.8707], ["O", 0.1123, 0.4835, 0.714], ["O", 0.6049, 0.0555, 0.5444], ["O", 0.7203, 0.6929, 0.516], ["O", 0.3554, 0.9681, 0.8886], ["O", 0.5768, 0.5114, 0.5198], ["O", 0.6782, 0.6545, 0.9719], ["O", 0.4368, 0.2566, 0.9616], ["O", 0.2577, 0.5859, 0.9312], ["O", 0.1162, 0.7792, 0.9027], ["O", 0.758, 0.8732, 0.8888], ["Al", 0.9083, 0.3406, 0.6099], ["La", 0.4939, 0.1976, 0.6497], ["O", 0.3807, 0.3854, 0.5042], ["O", 0.4063, 0.3546, 0.6231], ["O", 0.1423, 0.676, 0.9832], ["La", 0.5604, 0.59, 0.8034], ["O", 0.2067, 0.2406, 0.5247], ["O", 0.3961, 0.2298, 0.787], ["O", 0.4128, 0.1268, 0.5928], ["O", 0.1198, 0.7908, 0.7719], ["La", 0.2237, 0.0598, 0.5307], ["O", 0.7985, 0.3669, 0.5803], ["O", 0.8437, 0.0002, 0.5372], ["Al", 0.6964, 0.7391, 0.7351], ["Al", 0.0028, 0.5551, 0.7178], ["O", 0.9696, 0.775, 0.9592], ["O", 0.7457, 0.4904, 0.8649], ["O", 0.6093, 0.7067, 0.8561], ["O", 0.77, 0.1389, 0.5874], ["O", 0.2555, 0.3841, 0.8315], ["La", 0.5565, 0.6914, 0.5478], ["O", 0.2162, 0.432, 0.5893], ["Al", 0.4137, 0.4283, 0.6659], ["O", 0.9732, 0.9593, 0.9177], ["O", 0.4632, 0.1652, 0.8794], ["O", 0.5452, 0.9416, 0.8205], ["O", 0.1853, 0.3413, 0.665], ["La", 0.0184, 0.0895, 0.7031], ["Al", 0.7187, 0.2597, 0.5722], ["La", 0.8025, 0.769, 0.9432], ["O", 0.2789, 0.9118, 0.5683], ["O", 0.1561, 0.9202, 0.9551], ["O", 0.6559, 0.2849, 0.8746], ["O", 0.6644, 0.417, 0.9421], ["O", 0.4143, 0.5917, 0.5753], ["La", 0.023, 0.2803, 0.5197], ["O", 0.4909, 0.7279, 0.9359], ["La", 0.0908, 0.4836, 0.8146], ["O", 0.86, 0.3526, 0.9792], ["O", 0.1187, 0.8786, 0.652], ["O", 0.4977, 0.4986, 0.8787], ["La", 0.5277, 0.4541, 0.5873], ["O", 0.635, 0.1878, 0.7883], ["Al", 0.1643, 0.3597, 0.7145], ["O", 0.1609, 0.0926, 0.5938], ["O", 0.2254, 0.6932, 0.642], ["La", 0.259, 0.2782, 0.9661], ["Al", 0.0017, 0.5335, 0.5692], ["La", 0.4857, 0.8372, 0.8776], ["La", 0.6237, 0.5859, 0.9082], ["La", 0.9758, 0.0639, 0.5855], ["O", 0.0279, 0.6757, 0.6962], ["O", 0.7516, 0.0909, 0.9021], ["O", 0.5409, 0.5285, 0.7349], ["O", 0.3927, 0.6635, 0.8002], ["Al", 0.808, 0.39, 0.6927], ["O", 0.2581, 0.7269, 0.5313], ["O", 0.5839, 0.7479, 0.768], ["Al", 0.8181, 0.9295, 0.7198], ["La", 0.2574, 0.9995, 0.6419], ["O", 0.3316, 0.7419, 0.8797], ["Al", 0.0839, 0.2129, 0.7804], ["O", 0.6996, 0.8901, 0.7433], ["O", 0.43, 0.4422, 0.7911], ["La", 0.4897, 0.3294, 0.9025], ["O", 0.7088, 0.9028, 0.5822], ["O", 0.1546, 0.5968, 0.4835], ["O", 0.8846, 0.8468, 0.8143], ["La", 0.9009, 0.9922, 0.8574], ["La", 0.1121, 0.9736, 0.7819], ["O", 0.8156, 0.7377, 0.6241], ["O", 0.9644, 0.5325, 0.8594], ["La", 0.7038, 0.8405, 0.817], ["O", 0.9383, 0.0907, 0.6482], ["La", 0.7529, 0.1166, 0.6595], ["La", 0.4307, 0.0571, 0.9373], ["La", 0.6693, 0.8377, 0.6458], ["O", 0.9668, 0.1642, 0.8693], ["La", 0.1084, 0.0827, 0.9075], ["Al", 0.219, 0.3134, 0.8723], ["O", 0.2924, 0.9173, 0.8037], ["La", 0.503, 0.193, 0.5381], ["O", 0.9065, 0.3631, 0.9007], ["O", 0.982, 0.5682, 0.7687], ["O", 0.1026, 0.6142, 0.5815], ["O", 0.0288, 0.31, 0.8084], ["La", 0.4892, 0.9565, 0.5886], ["La", 0.1593, 0.5195, 0.6432], ["Al", 0.029, 0.3587, 0.9258], ["O", 0.673, 0.5612, 0.5863], ["O", 0.9867, 0.8649, 0.5882], ["O", 0.7826, 0.3365, 0.7383], ["O", 0.3218, 0.5197, 0.6774], ["O", 0.3475, 0.729, 0.717], ["Al", 0.7271, 0.0256, 0.561], ["O", 0.3205, 0.1541, 0.6659], ["O", 0.7429, 0.9286, 0.9639], ["La", 0.6203, 0.1059, 0.8506], ["O", 0.1005, 0.9671, 0.8484], ["La", 0.8437, 0.7979, 0.5564], ["La", 0.244, 0.2664, 0.6096], ["O", 0.6802, 0.2646, 0.5229], ["O", 0.0604, 0.248, 0.9526], ["O", 0.6591, 0.4235, 0.8012]]}, "definitions": "The barrier for holes is the channel's valence edge less the insulator's, and that for electrons is the insulator's conduction edge less the channel's. By our own rule, the glass's valence edge passes over one filled level for every 20 anions, which in oxides usually puts it 0.2 to 0.7 eV under the highest, and with nitrogen can put it further. Its conduction edge passes over up to as many empty levels that are spread over fewer than ten atoms.", "notes_on_the_results": {"caveats": ["The channel has next to no gap in this calculation, and any that the real one has would lower the barrier for electrons."]}, "run_times": ["r²SCAN and HSE06 on the channel's crystal in our DFT code (8 atoms): 59 s on 16 vCPUs (AMD EPYC).", "melt, quench and vibrations of the glass with PET-MAD, 6 runs (100 atoms): 1,392 to 1,941 s each on 4 vCPUs (AMD EPYC).", "r²SCAN relaxation of the glass in our DFT code, 6 runs (100 atoms): 110 to 1,092 s each on 16 vCPUs (AMD EPYC, Intel Xeon).", "levels of the glass in our DFT code, once with HSE06 and twice with dielectric-dependent PBE0, 6 runs (100 atoms): 223 to 820 s each on 16 vCPUs (AMD EPYC, Intel Xeon).", "melt and quench of the insulator on the channel with PET-MAD, 10 runs (275 atoms): 590 to 1,672 s each on 16 vCPUs (AMD EPYC, Intel Xeon).", "r²SCAN relaxation of the stack in our DFT code, 10 runs (275 atoms): 426 to 1,100 s each on 16 vCPUs (AMD EPYC)."]}